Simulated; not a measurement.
{"material": "amorphous As₄₀Ge₁₈Se₄₂", "nominal_atomic_percent": {"As": 40.0, "Ge": 18.0, "Se": 42.0}, "how_its_cells_were_made": "A learned potential (a NEP) cooled 6 melts of about 100 atoms (starting temperature 1200 K) at 0.7 K/ps, under 0.3 GPa, and another, PET-MAD, annealed them. VASP, in r²SCAN+rVV10 without spin, then relaxed each glass's atoms and volume at 0 K. The melts were cooled under a load, which was chosen to bring six trial glasses near their measured densities. So fast a quench leaves more disorder than a real glass has, and the composition may really crystallise or unmix.", "cell": "Number 2 of 6. One cell's values scatter about the glass's.", "atoms_in_the_cell": {"As": 40, "Ge": 18, "Se": 42}, "structure": {"method": "A learned potential's quench, last relaxed in r²SCAN+rVV10 by our DFT code.", "cubic_cell_side_angstrom": 14.041, "positions_angstrom": {"As": [[7.17, 12.29, 4.92], [4.83, 13.29, 11.76], [6.92, 6.32, 13.77], [8.42, 11.76, 11.39], [5.43, 9.66, 12.46], [13.49, 2.57, 13.1], [11.62, 13.35, 12.84], [5.08, 4.81, 10.73], [11.3, 12.16, 1.84], [10.08, 12.99, 5.29], [6.14, 2.42, 5.28], [1.5, 5.95, 0.76], [0.87, 2.63, 1.17], [10.09, 13.58, 7.72], [7.29, 9.88, 5.59], [13.06, 8.92, 1.69], [3.1, 12.82, 13.47], [2.2, 14.02, 8.02], [13.37, 9.77, 8.35], [1.77, 12.23, 9.81], [11.3, 7.18, 10.44], [1.1, 13.08, 12.06], [6.48, 11.87, 12.92], [5.57, 1.51, 12.54], [9.27, 2.36, 12.76], [12.08, 0.32, 1.05], [11.64, 5.53, 6.93], [5.58, 2.99, 9.08], [9.6, 10.7, 6.06], [4.17, 6.78, 9.63], [3.67, 6.03, 1.97], [9.04, 1.01, 0.79], [7.41, 12.18, 2.53], [5.33, 13.25, 1.74], [5.96, 8.39, 9.05], [9.58, 12.71, 0.04], [10.16, 11.14, 8.42], [7.45, 5.37, 11.47], [7.72, 11.31, 9.0], [5.64, 4.42, 3.88]], "Ge": [[4.8, 12.65, 5.39], [6.57, 1.15, 0.76], [1.49, 1.45, 12.24], [3.28, 10.37, 13.39], [8.88, 9.42, 12.1], [7.79, 7.68, 10.59], [6.73, 9.83, 1.65], [2.05, 10.53, 6.09], [0.49, 3.67, 9.82], [1.2, 8.42, 0.6], [4.44, 5.81, 7.41], [6.48, 3.53, 1.72], [1.13, 5.72, 6.51], [12.89, 3.34, 6.62], [12.88, 10.4, 5.93], [9.82, 3.14, 5.37], [12.38, 5.58, 1.71], [7.03, 3.71, 7.25]], "Se": [[13.47, 11.98, 9.39], [3.04, 9.58, 1.61], [4.94, 4.85, 0.14], [1.64, 9.29, 8.08], [2.94, 2.21, 14.0], [10.21, 5.44, 4.97], [3.87, 3.49, 7.45], [7.63, 1.35, 11.28], [11.05, 9.2, 4.98], [11.23, 9.32, 11.6], [8.88, 9.24, 0.45], [12.45, 12.73, 5.76], [3.94, 13.95, 3.58], [4.59, 13.58, 7.62], [9.26, 3.01, 7.67], [13.86, 4.6, 11.89], [13.26, 6.96, 5.84], [11.6, 3.52, 1.69], [4.23, 10.34, 5.32], [0.99, 3.53, 5.65], [0.58, 9.81, 4.4], [3.07, 6.82, 5.72], [6.74, 6.05, 6.79], [0.35, 6.08, 2.89], [9.43, 7.61, 8.87], [12.88, 10.93, 0.44], [10.95, 1.15, 11.48], [2.42, 2.34, 10.26], [1.46, 9.19, 12.38], [11.89, 7.26, 0.2], [3.37, 3.98, 3.18], [1.42, 12.81, 6.11], [7.71, 13.63, 8.26], [7.68, 8.63, 3.63], [8.21, 2.03, 4.04], [8.36, 4.89, 1.05], [11.81, 1.91, 5.08], [0.39, 0.27, 1.49], [0.88, 5.81, 8.88], [12.94, 2.26, 8.74], [4.74, 10.12, 10.22], [10.31, 5.7, 11.93]]}}, "density": {"method": "The volume that VASP's r²SCAN+rVV10 gave after the learned potential's quench.", "known_error": "It was about 4% under the measured density in 32 chalcogenide glasses and films.", "g_per_cm3": 4.57}, "thermal_conductivity": {"method": "Calculated by the harmonic theory of Allen and Feldman, in r²SCAN+rVV10 without spin, by our plane-wave PAW DFT code. That relaxed the cell's atoms again at its volume, to 0.003 eV/Å, and found its force constants by perturbation theory, at 300 eV and Γ. They were interpolated to 4×4×4 wavevectors, with the long-ranged forces of the Born charges. A mode's diffusivity sums its couplings to the others by the heat flux, and we gave that sum's delta function a Gaussian's standard deviation of 0.43 meV, which is four spacings of the lower half of the modes. The modes have Bose–Einstein statistics, and the structure is frozen at every temperature. Anharmonicity, the long free paths of sound waves, any electrons' heat and a film's interfaces are left out.", "known_error": "It usually reads low, and it failed its check on changes. For about 35 chalcogenide glasses and films at room temperature, it gave a median of about 0.75 of the measured value, and 0.6 to 1.15 for eight in ten. Most bulk selenides read about 0.7, as did Ge₂Sb₂Te₅, the best-measured film, while one laboratory's films and two Te-rich glasses mostly read high. It followed the changes among bulk Ge–Ga–Se glasses, but among like tellurides it did worse than assuming none. Other temperatures are unchecked, and many such glasses soften or crystallise below 600 K.", "at_300_k_w_per_m_k": 0.159, "along_x_y_and_z_at_300_k_w_per_m_k": [0.213, 0.13, 0.132], "by_temperature_w_per_m_k": {"100 K": 0.141, "150 K": 0.151, "200 K": 0.155, "250 K": 0.157, "300 K": 0.159, "400 K": 0.16, "500 K": 0.16, "600 K": 0.161}}, "dielectric_response": {"method": "Perturbation theory in r²SCAN+rVV10 by our DFT code, on one shifted k-point, with the ions' part from the harmonic modes at Γ. One soft mode can dominate that part in a cell.", "known_error": "These weren't checked against measurements, and defect levels in a quenched cell's gap can inflate them. In 99 chalcogenide cells the electronic constant was a median 6% above that of a method in VASP, and the static one 9%. In this cell, the program warned that the k-points may be too few for this response.", "electronic_dielectric_constant": 9.32, "static_dielectric_constant": 12.4, "mean_born_charges_e": {"As": 0.47, "Ge": 2.06, "Se": -1.33}}, "run_times": ["r²SCAN+rVV10 relaxation, perturbation theory with a field and Allen–Feldman sums in our DFT code (100 atoms): 988 s on 16 vCPUs (AMD EPYC)."]}